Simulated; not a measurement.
{"formula": "Cs2AuCl", "space_group": "Cmcm", "property": "spin–orbit splittings at the band edges", "method": {"name": "r²SCAN with spin–orbit coupling", "program": "dft", "known_error": "In our tests on 11 semiconductors with no atom heavier than tellurium, r²SCAN's split-off energies were typically 5% under the measured ones (in Carrier and Wei, arXiv:cond-mat/0403409), while its gaps are usually too narrow, and its spin splittings have had only one test against measurement (Sakano et al., arXiv:1205.3005)."}, "notes": ["The bands, and so the gap, were made self-consistent with spin–orbit coupling, with no atom moved.", "The crystal has an inversion, which with time reversal keeps every level twofold, so no band's spins are split.", "Coordinates of k are in the reciprocal axes of the conventional cell."], "caution": "The crystal's structure or ground state is in some doubt; see the notes after the results.", "structure": {"cell": {"a": 4.954, "b": 26.715, "c": 4.865}, "sites": [["Cs", "4c", 0, 0.0648, 0.25], ["Cs", "4c", 0, 0.319, 0.25], ["Au", "4c", 0, 0.4682, 0.25], ["Cl", "4c", 0, 0.191, 0.25]], "relaxed_in": "r²SCAN+rVV10", "starting_structure": "a calculated one from the Alexandria database"}, "values": {"r²SCAN_gap_without_the_coupling_eV": 0.88, "r²SCAN_gap_with_the_coupling_eV": 0.88, "valence_top_at": "near k = (0.5, 0, 0)", "conduction_bottom_at": "near k = (0.5, 0, 0)", "valence_spin_splitting_meV": 0, "valence_spin_splitting_coefficient_α_eV_Å": 0, "conduction_spin_splitting_meV": 0, "conduction_spin_splitting_coefficient_α_eV_Å": 0}, "ground_state": {"method": "r²SCAN+rVV10", "program": "dft", "energy_above_hull_meV_per_atom": 34, "magnetic_order": "none"}, "notes_on_the_results": {"notes": ["Without the coupling, neither edge is a threefold level that lies clear of the other bands, so no split-off energy is given.", "The remaining notes are on the crystal's structure and ground state.", "In our tests on compounds of Rh, Ir, Pd, Pt or Au with oxygen or a halogen, so narrow a gap in r²SCAN+rVV10 was typically 45 to 65% narrower than HSE06's, which may itself be too wide."]}, "run_times": {"this_property": ["r²SCAN single point, 2 runs (8 atoms): 6 s (30 k-points) and 9 s (120 k-points) on 4 vCPUs (AMD EPYC).", "r²SCAN single point with band energies (8 atoms, 80 k-points, bands at 94 k-points): 16 s on 16 vCPUs (Intel Xeon).", "r²SCAN single point with band energies (8 atoms, 80 k-points, bands at 16 k-points): 8 s on 4 vCPUs (AMD EPYC).", "r²SCAN+SOC single point with band energies (8 atoms, 42 k-points, with a search for the band edges over many further k-points): 11 s on 16 vCPUs (AMD EPYC).", "Together these used 8.7 vCPU-minutes."]}}